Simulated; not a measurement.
{"material": "amorphous SiO₂/largely crystalline HfO₂ with an oxide layer of 75% Ge and 25% Pa", "family": "dipole layers between amorphous silica and largely crystalline hafnia", "design": {"dopant": "Pa", "codopant": "Ge", "share": 75}, "added_cations_1e14_per_cm2": {"Ge": 5.44, "Pa": 1.81}, "method": "Learned potentials made this structure. NEP89 quenched the two films, and PET-MAD relaxed them, and then, with every mass set to 25 u, melted the middle of the stack at 5000 K, held it at 3200 K for 4.5 ps, cooled it to 1400 K in 9 ps and then to 100 K, and relaxed it. r²SCAN at 500 eV (PAW, Γ point, dipole correction) then relaxed it for up to 12 steps, towards 0.12 eV/Å. Atoms tagged 0 stayed where the potentials put them, and those tagged 2 moved as one body. The undoped stacks' and crystalline oxides' values were calculated beforehand in the DFT code, with the same PAW files. A threshold shift is the vacuum step of a blank, which is the same stack with a layer of HfO₂, less this stack's.", "check_against_measurements": "This method missed its check: for six elements, differences between mean shifts were 0.32 V off, where 0.25 was allowed and predicting no change gives 0.44. That supports a large change's direction, and not its size. The other quantities are unchecked. No measured shift was compared for Ge. No measured shift was compared for Pa.", "limits": "There is no silicon channel, gate metal or fixed charge, and the layer was put at the interface by hand. The potentials have no explicit long-range electrostatics. PET-MAD's energies favour large dipoles more than r²SCAN's do, so it probably exaggerates differences between layers. The slab's free faces can set its gap. The melt's height is fixed by an assumed volume for each oxide, which the added thickness mostly repeats.", "note": "This is one small glass. Its step scatters from glass to glass by 0.6 to 1.2 V, depending on the layer, so only the mean of many is a prediction. A state's shares are as the DFT code divides it among the atoms, and another division would give other shares.", "zero_of_the_shifts": "The blank only adds HfO₂ to HfO₂, which should shift nothing, yet its vacuum step lies 0.26 ± 0.05 V from that of the stack with no layer, for an unknown cause. So the zero of these shifts is unsure by about that much, and those from the blank were mostly more negative than the measured ones. This layer's mean shift is negative from the blank and positive from the stack with no layer, so the calculation doesn't show which way it moves a threshold.", "threshold_shift_of_all_cells_V": {"mean": -0.126, "standard_error": 0.066, "cells": 125, "mean_from_the_stack_with_no_layer": 0.135}, "r2SCAN": {"vacuum_step_hafnia_less_silica_eV": -1.449, "slab_gap_eV": 2.843, "highest_filled_state_shares": {"Si": 0.0, "O": 0.96, "Hf": 0.03, "Ge": 0.01, "Pa": 0.01}, "lowest_empty_state_shares": {"Si": 0.0, "O": 0.09, "Hf": 0.0, "Ge": 0.0, "Pa": 0.9}, "threshold_shift_V": -0.177, "largest_force_left_eV_per_angstrom": 0.136, "dopants": {"Ge": {"effective_coordination_number": 4.0, "oxygen_bond_angstrom": 1.76, "share_of_its_oxygens_on_Si": 0.41, "share_of_its_oxygens_on_Hf": 0.41}, "Pa": {"effective_coordination_number": 5.04, "oxygen_bond_angstrom": 2.173, "share_of_its_oxygens_on_Si": 0.5, "share_of_its_oxygens_on_Hf": 0.5}}, "Si_O_Si_bridges": 40, "oxygens_on_one_Si": 16, "O_O_bonds": 0}, "structure_from_the_learned_potentials": {"cell_angstrom": [10.5, 10.5, 29.0], "elements": "Si Si O O Si O O Si O Si Si Si O O O O Si Si O O O O Si O O O O O Si O Si O O O O O Si O Si O Si O O O O O O O O O Si O Si Si Si Si O Si O O O O O Si Si O O O O O O Si O O O O O O Hf O O O O O Hf O O Hf O Hf O O Hf O O O Hf Hf O Hf Hf O O Hf O O O O Hf Hf O Hf Hf Hf O O O O Hf O O O O O O O Hf O Hf Hf O O Hf O O O O Hf Hf Hf O Hf O O O O O Ge O O O O Ge Ge Ge O O O O O O Ge Ge Pa O O O O Pa", "tags": "1001111011100101110100101010010110101001110001111110100011100001001110101122122121122222211111211212222112122221212111122211111121222121212111221111111111111111111111111", "positions_angstrom": [[4.188, 2.621, 13.254], [10.06, 7.42, 6.105], [2.42, 7.739, 7.244], [3.86, 8.094, 9.555], [2.347, 6.969, 15.11], [0.601, 3.291, 9.405], [6.376, 4.137, 10.418], [6.4, 3.985, 6.652], [3.783, 8.568, 12.086], [2.276, 1.204, 11.787], [8.638, 0.834, 11.857], [7.18, 6.887, 5.799], [9.618, 8.591, 7.157], [4.396, 0.302, 17.94], [2.889, 2.609, 8.168], [0.54, 9.313, 9.313], [0.212, 3.206, 11.007], [7.623, 3.848, 9.392], [6.654, 5.325, 5.709], [10.426, 4.717, 11.62], [2.307, 5.9, 5.448], [6.117, 7.909, 5.068], [4.913, 4.551, 11.008], [0.992, 3.598, 6.642], [3.955, 4.004, 9.854], [8.722, 7.001, 5.24], [9.656, 7.199, 10.405], [6.251, 1.048, 8.216], [8.091, 9.01, 7.522], [9.007, 1.365, 16.096], [3.432, 8.661, 8.094], [2.082, 0.67, 10.303], [8.221, 6.162, 18.4], [0.709, 1.144, 8.089], [4.722, 3.924, 12.483], [4.889, 4.062, 7.221], [9.274, 5.794, 11.131], [2.571, 5.163, 7.922], [4.986, 8.916, 5.694], [4.383, 6.066, 11.181], [1.494, 0.05, 8.955], [2.882, 2.916, 14.283], [0.806, 8.001, 5.201], [0.138, 6.085, 6.866], [6.625, 2.439, 6.071], [7.284, 0.696, 10.926], [8.132, 2.303, 9.232], [0.117, 2.91, 18.048], [8.274, 6.232, 12.346], [8.686, 4.904, 9.925], [4.532, 7.662, 10.969], [2.778, 10.134, 8.087], [2.307, 8.889, 12.694], [1.266, 2.675, 7.977], [3.678, 4.028, 8.288], [6.469, 0.862, 6.591], [9.508, 9.955, 11.663], [4.459, 9.506, 16.848], [6.434, 1.106, 16.565], [7.447, 4.266, 7.851], [7.717, 10.283, 6.535], [4.834, 8.659, 7.3], [3.55, 8.438, 5.007], [7.429, 0.815, 9.319], [1.484, 5.181, 6.696], [7.299, 7.582, 7.285], [1.445, 2.594, 11.896], [8.062, 9.821, 8.951], [10.395, 3.669, 15.265], [5.354, 0.035, 5.666], [3.809, 1.564, 12.104], [2.321, 7.546, 5.629], [5.796, 6.566, 19.208], [1.77, 5.619, 14.35], [3.777, 4.389, 23.942], [6.222, 7.883, 23.99], [1.923, 9.678, 19.054], [6.542, 6.131, 22.178], [7.659, 0.884, 22.458], [3.92, 6.756, 15.453], [3.821, 6.128, 21.981], [2.659, 0.964, 20.387], [3.066, 7.817, 20.301], [9.076, 9.631, 21.981], [7.659, 4.382, 22.464], [9.03, 7.884, 23.938], [3.776, 0.884, 23.933], [2.41, 7.88, 22.459], [6.217, 0.879, 23.982], [1.574, 4.347, 18.577], [7.855, 1.188, 20.169], [2.331, 3.93, 16.636], [9.595, 9.34, 19.88], [8.651, 9.31, 15.378], [9.023, 0.886, 23.934], [5.051, 4.11, 15.805], [1.673, 7.702, 18.325], [10.324, 6.131, 23.567], [5.261, 1.928, 14.251], [2.41, 4.383, 22.464], [5.075, 9.629, 23.561], [6.541, 2.634, 22.175], [1.296, 9.632, 22.18], [6.724, 4.684, 18.587], [2.92, 5.921, 18.356], [6.221, 4.378, 23.993], [6.071, 6.091, 13.846], [9.069, 2.637, 21.981], [5.073, 6.13, 23.569], [2.407, 0.883, 22.462], [3.82, 2.639, 21.983], [9.557, 6.102, 19.891], [7.662, 7.881, 22.463], [4.133, 2.572, 19.932], [1.291, 6.131, 22.172], [1.038, 0.588, 17.02], [5.516, 2.697, 18.261], [8.109, 7.958, 20.193], [9.268, 2.724, 19.769], [9.028, 4.389, 23.939], [3.823, 9.629, 21.977], [1.29, 2.632, 22.172], [3.636, 8.461, 17.744], [6.848, 8.77, 13.523], [2.711, 4.296, 20.323], [0.424, 5.973, 18.383], [3.873, 9.706, 19.819], [1.217, 8.152, 11.76], [10.322, 9.631, 23.568], [4.053, 5.999, 19.947], [0.972, 7.879, 23.989], [0.966, 0.883, 23.991], [5.072, 2.632, 23.568], [7.918, 4.34, 20.258], [0.97, 4.379, 23.989], [0.026, 4.257, 20.168], [3.779, 7.882, 23.932], [6.97, 7.838, 18.219], [10.321, 2.632, 23.566], [9.772, 10.099, 16.754], [4.143, 10.394, 15.538], [6.506, 0.622, 18.72], [6.546, 9.63, 22.17], [9.069, 6.134, 21.981], [6.146, 7.781, 11.205], [8.095, 0.971, 13.361], [1.491, 7.402, 16.376], [1.525, 0.89, 18.714], [5.988, 8.912, 16.609], [9.518, 2.144, 11.41], [0.241, 7.754, 20.281], [5.192, 0.919, 20.276], [6.858, 7.211, 12.745], [1.639, 4.044, 15.071], [10.387, 8.715, 10.806], [8.184, 9.865, 18.2], [2.683, 2.336, 18.441], [5.247, 4.318, 20.028], [1.926, 10.471, 12.784], [10.424, 0.88, 19.62], [10.299, 8.667, 18.033], [9.563, 2.895, 16.637], [5.387, 5.832, 15.444], [4.416, 2.181, 16.33], [5.861, 9.224, 19.276], [6.419, 6.108, 16.82], [8.218, 3.332, 17.83], [2.213, 8.244, 14.138], [6.931, 10.409, 14.811]]}, "structure_after_r2SCAN": {"cell_angstrom": [10.5, 10.5, 29.0], "elements": "Si Si O O Si O O Si O Si Si Si O O O O Si Si O O O O Si O O O O O Si O Si O O O O O Si O Si O Si O O O O O O O O O Si O Si Si Si Si O Si O O O O O Si Si O O O O O O Si O O O O O O Hf O O O O O Hf O O Hf O Hf O O Hf O O O Hf Hf O Hf Hf O O Hf O O O O Hf Hf O Hf Hf Hf O O O O Hf O O O O O O O Hf O Hf Hf O O Hf O O O O Hf Hf Hf O Hf O O O O O Ge O O O O Ge Ge Ge O O O O O O Ge Ge Pa O O O O Pa", "tags": "1001111011100101110100101010010110101001110001111110100011100001001110101122122121122222211111211212222112122221212111122211111121222121212111221111111111111111111111111", "positions_angstrom": [[4.4, 2.745, 13.358], [10.06, 7.42, 6.105], [2.42, 7.739, 7.244], [3.942, 8.079, 9.527], [3.112, 7.387, 15.298], [0.67, 3.322, 9.398], [6.498, 4.08, 10.402], [6.4, 3.985, 6.652], [3.812, 8.627, 11.97], [2.435, 1.296, 11.802], [8.768, 0.804, 11.793], [7.18, 6.887, 5.799], [9.618, 8.591, 7.157], [5.36, 0.634, 18.034], [2.889, 2.609, 8.168], [0.73, 9.387, 9.52], [0.341, 3.192, 11.0], [7.724, 3.834, 9.36], [6.654, 5.325, 5.709], [10.489, 4.675, 11.606], [2.307, 5.9, 5.448], [6.117, 7.909, 5.068], [5.056, 4.566, 10.971], [0.992, 3.598, 6.642], [4.039, 4.053, 9.842], [8.722, 7.001, 5.24], [10.022, 7.135, 10.317], [6.251, 1.048, 8.216], [8.091, 9.01, 7.522], [9.868, 1.785, 16.361], [3.432, 8.661, 8.094], [2.312, 0.839, 10.273], [9.154, 6.669, 18.514], [0.709, 1.144, 8.089], [4.889, 3.978, 12.456], [4.889, 4.062, 7.221], [9.443, 5.792, 11.019], [2.571, 5.163, 7.922], [4.986, 8.916, 5.694], [4.646, 6.117, 11.133], [1.585, 0.142, 9.02], [3.188, 3.176, 14.404], [0.806, 8.001, 5.201], [0.138, 6.085, 6.866], [6.625, 2.439, 6.071], [7.374, 0.742, 10.914], [8.22, 2.286, 9.163], [1.007, 3.369, 18.262], [8.444, 6.353, 12.162], [8.794, 4.92, 9.832], [4.66, 7.72, 10.944], [2.778, 10.134, 8.087], [2.45, 8.976, 12.764], [1.266, 2.675, 7.977], [3.678, 4.028, 8.288], [6.469, 0.862, 6.591], [9.494, 9.845, 11.652], [5.445, 9.726, 17.093], [7.208, 1.484, 16.496], [7.447, 4.266, 7.851], [7.717, 10.283, 6.535], [4.834, 8.659, 7.3], [3.55, 8.438, 5.007], [7.466, 0.826, 9.296], [1.484, 5.181, 6.696], [7.299, 7.582, 7.285], [1.592, 2.672, 11.908], [8.058, 9.813, 8.948], [11.071, 4.193, 15.532], [5.354, 0.035, 5.666], [3.928, 1.62, 12.297], [2.321, 7.546, 5.629], [6.755, 7.093, 19.31], [2.53, 6.024, 14.584], [4.868, 4.887, 24.137], [7.313, 8.381, 24.185], [2.936, 10.194, 19.164], [7.632, 6.629, 22.373], [8.749, 1.381, 22.652], [4.708, 7.191, 15.608], [4.912, 6.626, 22.176], [3.724, 1.431, 20.605], [4.064, 8.322, 20.526], [10.166, 10.129, 22.176], [8.75, 4.88, 22.659], [10.12, 8.382, 24.133], [4.866, 1.382, 24.128], [3.501, 8.378, 22.654], [7.308, 1.377, 24.178], [2.496, 4.831, 18.774], [8.865, 1.671, 20.339], [3.075, 4.423, 16.832], [10.646, 9.876, 20.065], [9.408, 9.724, 15.495], [10.114, 1.383, 24.129], [5.534, 4.32, 15.728], [2.608, 8.174, 18.551], [11.414, 6.629, 23.762], [5.53, 2.088, 14.324], [3.501, 4.88, 22.659], [6.166, 10.127, 23.756], [7.631, 3.131, 22.37], [2.386, 10.13, 22.374], [7.668, 5.198, 18.661], [3.832, 6.388, 18.584], [7.312, 4.876, 24.188], [6.474, 6.135, 13.849], [10.16, 3.134, 22.176], [6.163, 6.628, 23.764], [3.498, 1.381, 22.657], [4.911, 3.137, 22.178], [10.509, 6.577, 20.061], [8.753, 8.379, 22.658], [5.076, 3.064, 20.078], [2.382, 6.629, 22.367], [1.903, 1.034, 17.112], [6.357, 3.096, 18.289], [9.147, 8.458, 20.412], [10.237, 3.235, 20.002], [10.118, 4.887, 24.134], [4.914, 10.127, 22.172], [2.381, 3.13, 22.367], [4.625, 8.777, 18.056], [7.378, 8.748, 13.696], [3.732, 4.758, 20.502], [1.339, 6.45, 18.555], [4.86, 10.213, 20.026], [1.213, 8.147, 12.132], [11.413, 10.128, 23.763], [5.044, 6.501, 20.113], [2.063, 8.377, 24.184], [2.057, 1.381, 24.186], [6.163, 3.13, 23.763], [8.953, 4.887, 20.444], [2.061, 4.877, 24.184], [1.038, 4.758, 20.368], [4.87, 8.38, 24.127], [8.039, 8.417, 18.589], [11.412, 3.13, 23.761], [10.634, 10.505, 16.821], [5.204, 10.357, 15.632], [7.491, 1.182, 18.857], [7.637, 10.128, 22.365], [10.16, 6.631, 22.176], [6.242, 7.992, 11.312], [8.332, 1.036, 13.323], [2.389, 7.91, 16.61], [2.427, 1.351, 18.776], [7.0, 9.167, 16.92], [9.715, 2.036, 11.301], [1.255, 8.251, 20.429], [6.214, 1.465, 20.384], [7.105, 7.326, 12.724], [2.318, 4.453, 15.294], [10.555, 8.665, 10.939], [9.154, 10.385, 18.38], [3.608, 2.733, 18.578], [6.238, 4.798, 20.082], [1.976, 10.536, 12.714], [11.454, 1.372, 19.842], [11.238, 9.195, 18.216], [10.395, 3.316, 16.888], [6.003, 6.014, 15.533], [5.26, 2.443, 16.452], [6.874, 9.788, 19.528], [7.127, 6.038, 16.86], [9.08, 3.722, 18.087], [2.773, 8.584, 14.266], [7.52, 10.434, 14.921]]}, "run_times": ["melt and quench of 2 cells with the learned potential PET-MAD, 64 runs (169 atoms): 3,075 to 6,263 s each on 4 vCPUs (AMD EPYC, Intel Xeon).", "r²SCAN relaxation, 128 runs (169 atoms): 196 to 2,552 s each on 16 vCPUs (AMD EPYC, Intel Xeon).", "HSE06 single point, 4 runs (169 atoms): 433 to 587 s each on 16 vCPUs (AMD EPYC)."]}